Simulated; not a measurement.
{"property": "core-level binding energies and their shifts (XPS)", "surface": "Si(111), with one H on each top Si atom", "species": "S (sulfur atom), after a reaction on the surface. It has become SH (with H from the slab, bonded to the surface's Si). Within the slab 1 Si–H bond opened.", "structure_from": "r²SCAN+rVV10 in our DFT code relaxed it, after a search with a learned potential. That search was for the whole adsorbate and met this product on the way, so other products may lie lower, and the barrier to it wasn't calculated. In that functional it lies at -3.82 eV from the clean slab and the free adsorbate.", "series": ["Core levels of the products of the adsorption of single atoms on Si(111), with one H on each top Si atom, changing the element"], "slab": "The slab was cut from the bulk crystal, with 3 bilayers and an H-capped back. The lowest bilayer and its H are held. Here its cell has 54 Si, 18 H and S in all, on 1.15 nm², which makes 0.87 of the added species per nm².", "definition": "A binding energy is the energy that takes one electron out of that atom's core shell, with the other electrons relaxed and the nuclei held, as in the main line of an X-ray photoelectron spectrum (XPS). It counts from the clean face's vacuum level, with the substrate's own lines held where they are on the clean face, as spectra are aligned in practice. A measured spectrum counts from the sample's Fermi level, and so lies several eV lower, so it's the distances between the lines here, the substrate's included, that compare with one. A shift is this line less the other, so that a positive one is a higher binding energy. Its initial-state part is the change in the depth of the shell's Kohn–Sham level without a hole, and its final-state part is the rest, which is negative where the hole is better screened. Satellites, multiplets and vibrations are left out.", "method": "Plane-wave PAW DFT in VASP 6.6.1, in r²SCAN, HSE06 and PBEsol, all on that one structure, with a cutoff of 450 eV, real-space projectors, Gaussian smearing of 0.05 eV, a shifted 2×2 mesh, and the Coulomb kernel cut off across the vacuum. The PAW files are Si_GW, H and S_GW. Each energy is the difference of two self-consistent total energies, with and without the hole (ΔSCF). The hole is spherical and has no spin, and the rest of the core is frozen. The runs have no spin. The electron leaves the slab. Our own classical correction turns the thin slab, with a hole in every cell, into a thick solid with one hole. It treats the hole as a charge in a layered dielectric (after Komsa and Pasquarello, Phys. Rev. Lett. 110, 095505, 2013), whose permittivity is the slab's own answer to a field in r²SCAN. With a hole the bands' fillings are held, with few or no empty bands, so VASP's warnings of too few bands and of their order are expected. The energy is minimised until a step gains under 3 meV, or for at most 16 steps (twice, if those still gain over 30), in PBEsol from the ground state's orbitals, and then in each other functional from the last one's. That aims at the state which grows out of the ground state, though where the hole pulls an empty level down, electrons can drift into it. HSE06 took one point of that mesh, plus r²SCAN's change from there to the whole mesh. Charges are Bader's, from critic2, and count the hole's own. They're only a rough guide to a shift, since a hole makes its atom's basin swell, and the border between two atoms of one element moves easily. So a species' gain of Bader electrons overstates what the hole draws from the slab, most of all where its atom is bonded to the surface. A bond here is a distance within about 0.4 Å of the sum of two covalent radii.", "scale": "The calculation gives only differences, so each functional is made to match one measured line of each element, which no shift depends on: S 2p3/2 at 170.2 eV in H2S gas (as given by Jolly, 1980); Si 2p3/2 at 107.1 eV in SiH4 gas (our estimate from the 107.3 eV that Ozaki et al., 2016 give for Si 2p, which we take for the doublet's centre).", "known_errors": "Our lab check was on bare and ended faces of Si, Ge, diamond and SiC, small organic molecules on Si and Ge, and bare III–V faces. r²SCAN missed 31 measured shifts between two lines of one element in one sample by 0.12 eV on average, or 25% of their mean size (HSE06 by 0.12 eV and PBEsol by 0.14 eV), and by 0.6 at most, and had the right sign in 24 of the 25 of 0.2 eV or more. It missed 6 distances between lines of unlike elements by 0.17 eV on average, or 0.06% (HSE06 by 0.16 eV and PBEsol by 0.24 eV), and by 0.3 at most. In a change of those from one species or surface to another it missed by 0.23 eV, or 25% of the changes' mean size. That met our own marks. It had no case like this one, with such a species on this sort of substrate, so these values' errors may be larger. On the molecules by which we chose the PAW files, r²SCAN's shifts differed on average from those of all-electron PySCF, whose whole core relaxes, by 0.29 eV for S (6%; 6 molecules; 0.05 eV in the final-state part alone) and 0.18 eV for Si (7%; 6 molecules; 0.11 eV in the final-state part alone). In tests on a few insulators and semiconductors, a line moved by 0.03 eV on average and 0.16 at most with the holes twice as far apart, at the same coverage (21 holes, in PBEsol); by 0.03 eV on average and 0.10 at most with a thicker slab (9 holes, in PBEsol); by 0.01 eV on average and 0.08 at most with a finer k-mesh (15 holes, in PBEsol); by 0.03 eV on average and 0.13 at most with a cutoff of 600 eV and exact projectors (9 holes, in r²SCAN). No shift of a surface species from a free molecule was checked against measurements, and such a one also has the error of the face's vacuum level. The lines are for this coverage, and include the field of the species in the other cells. In three PBEsol tests outside metals, a quarter of the coverage moved a line by 0.14 to 0.37 eV, or 14 to 27% of the species' change to the vacuum level. A line also depends on its structure: bonds 0.02 Å shorter moved one molecule's Hf 4f by 0.22 eV.", "substrate": {"about": "Its own lines are of a hole on one atom near the clean slab's middle, which is only 4 Å under its outermost atoms, moved by their initial-state shifts to the mean of that element's atoms there.", "binding_energy_eV": {"Si 2p3/2": {"r²SCAN": 103.99, "HSE06": 104.06, "PBEsol": 104.13}}, "electronic_permittivity_in_the_slab's_middle_in_r²SCAN": 10.8, "change_of_the_vacuum_level_from_the_clean_face's_in_r²SCAN_eV": 0.09}, "lines": [{"line": "S 2p3/2", "atom": "S1", "which_is": "S in SH, bonded to H, and to Si of the surface", "atoms_like_it_with_itself": 1, "bond_lengths_ang": {"H": [1.35], "surface Si": [2.16]}, "height_over_the_clean_face's_outermost_heavy_atom_ang": 2.1, "binding_energy_eV": {"r²SCAN": 167.25, "HSE06": 167.22, "PBEsol": 167.22}, "shifts": [{"from": "free H2S's S bonded to 2 H", "eV": {"r²SCAN": -2.95, "HSE06": -2.98, "PBEsol": -2.98}, "initial-state_part_in_r²SCAN_eV": -0.04, "final-state_part_in_r²SCAN_eV": -2.91}], "in_r²SCAN": {"bader_charge_without_and_with_the_hole_e": [-0.62, -0.38], "species'_gain_of_bader_electrons_with_the_hole": 0.32, "correction_for_the_hole's_images_already_included_eV": 2.6}}, {"line": "Si 2p3/2", "atom": "Si2", "which_is": "surface Si bonded to 3 Si, and to S of the species", "atoms_like_it_with_itself": 1, "bond_lengths_ang": {"Si": [2.35, 2.35, 2.35], "species S": [2.16]}, "height_over_the_clean_face's_outermost_heavy_atom_ang": 0.0, "binding_energy_eV": {"r²SCAN": 104.55, "HSE06": 104.62, "PBEsol": 104.63}, "shifts": [{"from": "the substrate's own line", "eV": {"r²SCAN": 0.55, "HSE06": 0.56, "PBEsol": 0.51}, "initial-state_part_in_r²SCAN_eV": 0.37, "final-state_part_in_r²SCAN_eV": 0.18}], "in_r²SCAN": {"bader_charge_without_and_with_the_hole_e": [0.5, -0.84], "correction_for_the_hole's_images_already_included_eV": 2.36}}], "agreement_of_the_functionals": {"shifts_whose_sign_they_agree_on": 2, "shifts_whose_sign_they_disagree_on": 0, "their_mean_span": "0.04 eV, or 2% of the shifts' mean size"}, "clean_face's_top_atoms'_binding_energies_in_r²SCAN_eV": ["Si bonded to H and 3 Si, 0.0 Å deep: 104.18", "Si bonded to 4 Si, 0.8 Å deep: 104.00"], "structure": {"about": "In Å, with z along the outward normal. The atoms with lines are numbered, and the rest of the species and the slab's nearest atoms follow.", "cell_ang": [[11.531, 0.0, 0.0], [-5.766, 9.986, 0.0], [0.0, 0.0, 21.0]], "atoms": ["S1 0.00 0.00 0.00", "Si2 0.13 -0.07 -2.16", "H 1.15 -0.67 0.21", "Si 2.05 1.04 -2.91", "Si -1.80 1.04 -2.91", "Si 0.12 -2.29 -2.91", "H 2.05 -3.40 -0.65", "H 3.97 -0.07 -0.65"]}, "run_times": ["the ground state of a slab in VASP, in PBEsol and then r²SCAN, with its answer to a field (73 atoms): 426 s on 16 vCPUs (AMD EPYC).", "the ground state of a slab in VASP, in PBEsol and then r²SCAN and then HSE06 (73 atoms): 339 s on 16 vCPUs (Intel Xeon).", "a core hole of a slab in VASP, in PBEsol and then r²SCAN, 2 runs (73 atoms): 191 to 259 s each on 16 vCPUs (AMD EPYC, Intel Xeon).", "a core hole of a slab in VASP, in PBEsol and then r²SCAN and then HSE06, 2 runs (73 atoms): 311 to 423 s each on 16 vCPUs (Intel Xeon)."]}